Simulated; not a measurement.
{"formula": "UO", "space_group": "C2/m", "property": "the band gap in LAK, TASK, mTASK or HLE17, semilocal stand-ins for a hybrid", "method": {"name": "a meta-GGA made for gaps, starting from the crystal as relaxed in r²SCAN+U (U = 1 eV on uranium)", "program": "VASP 6.6.1", "settings": {"functional": "HLE17"}, "run_in": "HLE17", "in_general": "Each meta-GGA is self-consistent on the ground state's structure and magnetic order, without spin–orbit coupling. Against measured gaps, our mean signed errors for s–p semiconductors and for insulators over 4.5 eV were: TASK +0.1 and −0.5 eV, mTASK +0.4 and +0.5, LAK −0.2 and −2.4, HLE17 −0.3 and −1.7, and r²SCAN −0.6 and −2.5. All were low for oxides with empty d shells, and TASK averaged −0.7 in oxides and fluorides. VASP gives the levels, and our own scripts find the band edges. Any check in GPAW calls Libxc through a wrapper of our own for LAK and HLE17, and makes some of its PAW files afresh.", "caveats": ["In an insulator, potentials of this kind put the f levels of U too near the Fermi level. So a real gap that involves them usually comes out too small, and is often missing where the shell holds electrons.", "HLE17's authors scaled its exchange and correlation empirically, partly to match semiconductors' measured band gaps, and this crystal may have been among those used.", "Rock-salt UO is known only with some C or N in place of O. This is the ideal pure compound."]}, "notes": ["In an insulator, potentials of this kind put the f levels of U too near the Fermi level. So a real gap that involves them usually comes out too small, and is often missing where the shell holds electrons."], "caution": "Some of these results are doubtful; see the notes after them.", "values": {"band_gap_in_HLE17_in_eV": 0, "excess_of_the_least_direct_gap_over_the_band_gap_in_HLE17_in_eV": null}, "structure": {"cell": {"a": 5.926, "b": 3.45, "c": 3.63, "beta": 122.95}, "sites": [["U", "2a", 0, 0, 0], ["O", "2d", 0, 0.5, 0.5]], "relaxed_in": "r²SCAN+U (U = 1 eV on uranium)", "starting_structure": "a calculated one from the Materials Project"}, "notes_on_the_results": {"notes": ["Band gap in HLE17, by VASP, on the structure and in the magnetic order that r²SCAN+U gave: none, as the valence and conduction bands overlap, by at least 0.40 eV. It keeps the ground state's symmetry and order of moments, so a gapped state with the orbitals or the charges ordered otherwise would be missed. It has no U, but was started by a run in r²SCAN with one, in the ground state's filling of the f orbitals, and ended with markedly different occupations.", "Band gap in r²SCAN+U itself, by our DFT code in the ground state: none, as the valence and conduction bands overlap, by at least 0.37 eV.", "Moments within atomic spheres in HLE17: U 2.81 μB (r²SCAN+U has 2.33)."], "on_the_method": {"caveats": ["The run that gave this gap has no U, but was started by a run in r²SCAN with one, in the ground state's filling of the f orbitals, and ended with markedly different occupations."]}}, "run_times": {"this_calculation": ["VASP, HLE17 ground state and band-edge search, including its r²SCAN+U start (4 atoms, 360 k-points, spin-polarised): 28 min on 16 vCPUs (AMD EPYC)."]}}